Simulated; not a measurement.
{"formula": "EuIF", "space_group": "P4/nmm", "property": "band gap", "method": {"name": "HSE06, without phonons or spin–orbit coupling, but for the values that name the coupling", "program": "our DFT code", "known_error": "In our tests on three rock-salt chalcogenides of divalent europium, HSE06's gap was 1 to 1.5 eV narrower than the measured one, and we have no test on its other compounds."}, "notes": ["The least direct gap is taken within one spin.", "With divalent europium this gap depends on the code: VASP's is usually about 0.3 eV narrower than our DFT code's.", "HSE06's band edges were sought on its k-mesh, at points where the ground state's bands lie at or near their edges, and where its own levels pointed to a narrower gap. So a place that symmetry doesn't fix is usually taken from those bands, and is only rough.", "That is with the moments along c, and is only an estimate, since a magnet's band edges may be other states in the two methods.", "Coordinates of k are in the reciprocal axes of the conventional cell.", "The remaining notes are on the crystal's structure and ground state.", "r²SCAN can make the volume of a compound of divalent Eu 5% too small.", "r²SCAN puts europium's filled 4f states too high, so the real gap may be much wider than r²SCAN's.", "r²SCAN+rVV10 can choose the wrong magnetic order, or give one to a crystal that really has none."], "caution": "The crystal's structure or ground state is in some doubt; see the notes after the results.", "structure": {"origin_choice": 2, "cell": {"a": 4.197, "c": 8.772}, "sites": [["Eu", "2c", 0.25, 0.25, 0.1547], ["I", "2c", 0.25, 0.25, 0.6678], ["F", "2a", 0.75, 0.25, 0]], "relaxed_in": "r²SCAN+rVV10", "starting_structure": "a calculated one from the Alexandria database"}, "values": {"band_gap_eV": 3.36, "gap_type": "indirect, but nearly direct", "valence_top_at": "near k = (0.36, 0.36, 0)", "conduction_bottom_at": "Γ", "least_direct_gap_eV": 3.38, "least_direct_gap_at": "Γ", "band_gap_with_spin_orbit_eV": 3.08}, "ground_state": {"method": "r²SCAN+rVV10", "program": "our DFT code", "energy_above_hull_meV_per_atom": 0, "band_gap_eV": 1.34, "band_gap_with_spin_orbit_eV": 1.06, "magnetic_order": "ferromagnetic", "kind_of_order_is_decided_in_this_method": false}, "notes_on_the_results": {"notes": ["Both edges belong to the majority spin.", "The gap with spin–orbit coupling is HSE06's, less the 0.28 eV that the coupling takes from the gap in r²SCAN+rVV10 on this structure.", "The remaining notes are on the crystal's structure and ground state.", "The magnetic order is undecided, since the lowest states are too close to rank with confidence.", "The gap depends on the order: in r²SCAN+rVV10 and on the same k-points, another state, with opposed spins and no net moment, has a gap that is 0.16 eV wider."]}, "run_times": {"this_property": ["Our DFT code, HSE06 single point with band energies (6 atoms, 75 k-points, bands at 6 k-points, spin-polarised): 19 s on 16 vCPUs (AMD EPYC)."]}}